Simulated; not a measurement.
{"series": "The electrode's outermost Ti site at interface 1, in a stack of monoclinic HfO₂(010) between TiN(001) electrodes with 3.7 more O per nm², by what takes it", "what_changes": "what takes it", "about": "These values are gathered from the members' own records, and the series may have further members that aren't given here. A pair of members is compared in the methods that have both. The methods disagree on it if two put it in opposite orders, each by more than any stated margin, and it's otherwise too close to tell if one is within that margin. Signs are counted likewise. A percentage is null where the mean size is within the margin. Agreement between methods doesn't show that they're right.", "quantities": [{"quantity": "the formation energy at the electrode's Fermi level, with atoms from their elements, in eV", "methods_and_checks": ["Plane-wave PAW DFT, with waves that fade out about a cutoff of 510 eV and end at 561, a shifted 2×2×1 k-mesh and 0.2 eV of Gaussian smearing, extrapolated to none. The meta-GGA r²SCAN relaxed all the atoms, and so did the screened hybrid HSE06 for a defect that was put over 3.5 Å into the oxide. The other values, with the meta-GGA LAK's and the GGA PBEsol's, are single points on r²SCAN's structures. Each functional's last run had a search for lower electronic states, and a free spin unless a note says otherwise. A hybrid gives the oxide the widest gap of these, and is the least suited to the metal. Against 10 measured barriers for electrons, in stacks with stoichiometric interfaces, HSE06 was 1.34 eV off on average (42% of their size), mostly too low. That failed our check, as it did no better between like cases than predicting no change. Against 8 measured barriers for electrons, in stacks with oxidised interfaces, HSE06 was 0.80 eV off on average (25% of their size), mostly too low. That failed our check, as it did no better between like cases than predicting no change. A defect's shift of the barrier had the measured sign in 9 of 9 cases in HSE06, as a median over sites, though 7 of those medians were under 0.1 eV. No formation energy or size of a shift was checked. The cell is neutral, so any charge on the defect comes from the electrodes, whose Fermi level sets it. Every value is for this cell's 9.4 × 10¹³ defects per cm², with no correction to a lone defect. Inside the oxide that density favours smaller charges, lowers a positive defect's levels and raises a negative one's. No value has vibrations or temperature. The site lies in the electrode's outer plane at interface 1, where Ti118 had five N and one O."], "members": [{"member": "Al", "HSE06": 1.41, "LAK": 1.39, "r²SCAN": 1.42, "PBEsol": 1.55}, {"member": "La", "note": "The barrier's shift is this form's, and not the defect's in general. In r²SCAN another form is 0.03 eV higher, and at this cell's density shifts it by +0.15 eV instead of −0.22.", "HSE06": 1.65, "LAK": 2.51, "r²SCAN": 1.91, "PBEsol": 1.6}, {"member": "Si", "HSE06": 3.12, "LAK": 3.28, "r²SCAN": 3.17, "PBEsol": 2.92}, {"member": "a vacancy", "HSE06": 4.3, "LAK": 3.68, "r²SCAN": 4.43, "PBEsol": 5.01}], "agreement": {"margin": 0.05, "all methods": {"on_each_member's_sign": {"agree": 4, "disagree": 0}, "on_each_pair's_order": {"agree": 5, "disagree": 0, "too_close_to_tell": 1}}, "LAK against HSE06": {"on_each_member's_sign": {"agree": 4, "disagree": 0}, "on_each_pair's_order": {"agree": 6, "disagree": 0}, "mean_difference": 0.095, "mean_absolute_difference_as_percent_of_the_mean_size": 15.8, "mean_absolute_difference_in_changes_between_members_as_percent_of_their_mean_size": 45.6}, "r²SCAN against HSE06": {"on_each_member's_sign": {"agree": 4, "disagree": 0}, "on_each_pair's_order": {"agree": 6, "disagree": 0}, "mean_difference": 0.112, "mean_absolute_difference_as_percent_of_the_mean_size": 4.3, "mean_absolute_difference_in_changes_between_members_as_percent_of_their_mean_size": 8.2}, "PBEsol against HSE06": {"on_each_member's_sign": {"agree": 4, "disagree": 0}, "on_each_pair's_order": {"agree": 5, "disagree": 0, "too_close_to_tell": 1}, "mean_difference": 0.15, "mean_absolute_difference_as_percent_of_the_mean_size": 10.5, "mean_absolute_difference_in_changes_between_members_as_percent_of_their_mean_size": 28.8}}}, {"quantity": "the shift of the electron barrier at the nearer interface, in eV", "methods_and_checks": ["Plane-wave PAW DFT, with waves that fade out about a cutoff of 510 eV and end at 561, a shifted 2×2×1 k-mesh and 0.2 eV of Gaussian smearing, extrapolated to none. The meta-GGA r²SCAN relaxed all the atoms, and so did the screened hybrid HSE06 for a defect that was put over 3.5 Å into the oxide. The other values, with the meta-GGA LAK's and the GGA PBEsol's, are single points on r²SCAN's structures. Each functional's last run had a search for lower electronic states, and a free spin unless a note says otherwise. A hybrid gives the oxide the widest gap of these, and is the least suited to the metal. Against 10 measured barriers for electrons, in stacks with stoichiometric interfaces, HSE06 was 1.34 eV off on average (42% of their size), mostly too low. That failed our check, as it did no better between like cases than predicting no change. Against 8 measured barriers for electrons, in stacks with oxidised interfaces, HSE06 was 0.80 eV off on average (25% of their size), mostly too low. That failed our check, as it did no better between like cases than predicting no change. A defect's shift of the barrier had the measured sign in 9 of 9 cases in HSE06, as a median over sites, though 7 of those medians were under 0.1 eV. No formation energy or size of a shift was checked. The cell is neutral, so any charge on the defect comes from the electrodes, whose Fermi level sets it. Every value is for this cell's 9.4 × 10¹³ defects per cm², with no correction to a lone defect. Inside the oxide that density favours smaller charges, lowers a positive defect's levels and raises a negative one's. No value has vibrations or temperature. The site lies in the electrode's outer plane at interface 1, where Ti118 had five N and one O."], "members": [{"member": "Al", "HSE06": 0.0, "LAK": 0.0, "r²SCAN": 0.0, "PBEsol": 0.0}, {"member": "La", "note": "The barrier's shift is this form's, and not the defect's in general. In r²SCAN another form is 0.03 eV higher, and at this cell's density shifts it by +0.15 eV instead of −0.22.", "HSE06": -0.23, "LAK": -0.24, "r²SCAN": -0.22, "PBEsol": -0.2}, {"member": "Si", "HSE06": -0.07, "LAK": -0.08, "r²SCAN": -0.07, "PBEsol": -0.07}, {"member": "a vacancy", "HSE06": -0.02, "LAK": -0.03, "r²SCAN": -0.03, "PBEsol": -0.03}], "agreement": {"margin": 0.02, "all methods": {"on_each_member's_sign": {"agree": 2, "disagree": 0, "too_close_to_tell": 2}, "on_each_pair's_order": {"agree": 5, "disagree": 0, "too_close_to_tell": 1}}, "LAK against HSE06": {"on_each_member's_sign": {"agree": 2, "disagree": 0, "too_close_to_tell": 2}, "on_each_pair's_order": {"agree": 5, "disagree": 0, "too_close_to_tell": 1}, "mean_difference": -0.0075, "mean_absolute_difference_as_percent_of_the_mean_size": 9.4, "mean_absolute_difference_in_changes_between_members_as_percent_of_their_mean_size": 4.1}, "r²SCAN against HSE06": {"on_each_member's_sign": {"agree": 2, "disagree": 0, "too_close_to_tell": 2}, "on_each_pair's_order": {"agree": 5, "disagree": 0, "too_close_to_tell": 1}, "mean_difference": 0.0, "mean_absolute_difference_as_percent_of_the_mean_size": 6.3, "mean_absolute_difference_in_changes_between_members_as_percent_of_their_mean_size": 8.1}, "PBEsol against HSE06": {"on_each_member's_sign": {"agree": 2, "disagree": 0, "too_close_to_tell": 2}, "on_each_pair's_order": {"agree": 5, "disagree": 0, "too_close_to_tell": 1}, "mean_difference": 0.005, "mean_absolute_difference_as_percent_of_the_mean_size": 12.5, "mean_absolute_difference_in_changes_between_members_as_percent_of_their_mean_size": 16.2}}}]}